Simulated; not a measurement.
{"material": "perovskite NaTaO₃, as a (001) film at −3% biaxial strain", "wanted": "its permittivity, soft modes and gap, as a capacitor's dielectric", "series": ["perovskite ATaO₃, as a (001) film at −3% biaxial strain: A changes", "perovskite NaTaO₃, as a (001) film under biaxial strain: the strain changes"], "method": "Plane-wave PAW DFT in VASP 6.6.1 (a patched build, r10), at 0 K and without spin, in a neutral periodic cell, Na₄Ta₄O₁₂. It has a cutoff of 600 eV, mostly the GW potentials, a correction for Pulay stress, and 16 k-points, moved a quarter of a step off Γ. The learned potential PET-MAD searched for distortions from 34 shaken starts, in 2 orientations, and PBEsol relaxed its lowest 3 minima and went on from the lowest. Each functional relaxed the atoms and the lattice itself, and went on downhill wherever a vibration at Γ was unstable, alone or with a strain, whose stiffness was taken from the learned potential. So only distortions with this cell's period were tried. The film is a bulk cell with no surfaces, which can stretch and shear out of its plane. Its strain is counted from the stress-free cell's lattice in the same functional, made cubic at its own volume, and is positive in tension. Force constants are by central differences: along all 57 directions in PBEsol, and along the soft and polar ones (17 in r²SCAN+rVV10 and 14 in the LDA) in the others, with PBEsol's between the rest. Optical permittivities and Born charges are by perturbation theory, which VASP doesn't have for meta-GGAs. So each permittivity that is labelled r²SCAN+rVV10 has that functional's structure and forces, but PBEsol's optical part and Born charges on that structure. For fields of 1 MV/cm, the atoms are relaxed at fixed strain under the field's forces on their zero-field Born charges, with the symmetry that the field leaves. Gaps are on a finer mesh through Γ. A hybrid's is for the r²SCAN+rVV10 structure, as PBEsol's gap there plus the hybrid's change from it on a coarse mesh. The dielectric-dependent hybrid is PBE0 with its share of exact exchange set to 1 over PBEsol's mean optical permittivity there. In r²SCAN+rVV10 the force on an atom of Na has a numerical ripple as it crosses the real-space grid. That was measured by sliding the whole crystal rigidly, at one k-point, and taken off the force constants, though some of it remains in the structure and in the values in a field. ", "definitions": "Permittivities are relative and at fixed strain, for one domain with classical ions at 0 K, and have no part from moving walls, hopping defects or carriers. a, b and c are the conventional axes of the ideal perovskite structure, as this cell deforms them. Where it shears them, values along a, b and c are along the three perpendicular directions that lie nearest to them. A mean is a third of the trace. A numerical range is for every force constant being 0.1 eV/Å² stiffer or softer, and a permittivity is given as over a value where a direction that carries a dipole is too flat to resolve. The permittivity between two fields is the change in electric displacement over the change in field, each applied to the relaxed cell. An axis's soft mode is the lowest transverse vibration that gives at least a tenth of the ions' permittivity along it, or else the one that gives most. Where several give about a tenth, a slight change in the forces can change which that is. Even with no strain, a film's plane can split equal vibrations, and so their share. A negative frequency is an imaginary one. A polar distortion is one that allows a polarisation which the ions on their ideal sites wouldn't, and may be only a dopant's off-centring. Shifts are from the nearest ideal sites, less the anions' mean shift. Their polarisation has no part from the electrons, and includes that of the atoms that move around a dopant or vacancy, which isn't ferroelectricity. Space groups hold within 0.012 Å, and coordinations are Hoppe's effective ones. A cell's framework is the bonds of the cations on Ta's sites, up to 1.3 times each one's mean length. The cell counts as its phase while it keeps most of the ideal framework's bonds, gains few others, and keeps roughly its shape, so it may be tilted, distorted, or rebuilt around a dopant.", "known_errors": ["Against measurements, where the first method is judged by marks that were set beforehand. In these checks alone, a cell with any polar distortion counts as having a 1/ε of 0, since none of the measured crystals is ferroelectric.", "1/ε of titanates and KTaO₃ at room temperature, in r²SCAN+rVV10, PBEsol and the LDA: 5 values are off by a mean 46%, 61% and 32%, or with signs −43%, −61% and −12% (mark 20%). That misses. Scored again afterwards, with each polar cell's own permittivity: 5 values are off by a mean 36%, 42% and 32%, or with signs −33%, −41% and −12%.", "1/ε of rutile, titanates and BaZrO₃ under 50 K, in r²SCAN+rVV10, PBEsol and the LDA: 6 values are off by a mean 32%, 49% and 31%, or with signs −27%, −49% and −2.7% (mark 20%). That misses.", "1/ε between undoped oxides or their axes, in r²SCAN+rVV10, PBEsol and the LDA: 20 changes are off by 23%, 24% and 26% of their mean size (mark 50%); the sign is right in 20, 20 and 20 of 20 (mark 80%). That passes. Scored again afterwards, with each polar cell's own permittivity: 20 changes are off by 24%, 26% and 26% of their mean size; the sign is right in 20, 19 and 20 of 20.", "Whether a crystal, alloy or strained film is ferroelectric when cold, in r²SCAN+rVV10, PBEsol and the LDA: it's right in 17, 15 and 17 of 19 (mark 80%). That passes.", "Anatase's soft mode under strain, with no measurement on strained rutile, in r²SCAN+rVV10, PBEsol and the LDA: 3 changes are off by 113%, 121% and 62% of their mean size (mark 50%); the sign is right in 3, 3 and 3 of 3 (mark 100%). That misses.", "SrTiO₃'s permittivity between ±1 MV/cm at room temperature, from a fit that is probably extrapolated, and which of two directions in rutile a field lowers more, in r²SCAN+rVV10, PBEsol and the LDA: 1 value is off by 39%, 54% and 17%, or with signs 39%, 54% and 17% (mark 30%); the sign is right in 1, 1 and 1 of 1 (mark 100%). That misses.", "Undoped oxides' soft modes at room temperature, in r²SCAN+rVV10, PBEsol and the LDA: 11 values are off by a mean 17%, 27% and 15%, or with signs −14%, −27% and −9% (mark 15%). That misses.", "Lattice constants from rutile to RuO₂, IrO₂ and SnO₂, in r²SCAN+rVV10, PBEsol and the LDA: 6 changes are off by 10%, 17% and 16% of their mean size (mark 20%); the sign is right in 6, 6 and 6 of 6 (mark 100%). That passes.", "Undoped oxides' lattice constants at room temperature, in r²SCAN+rVV10, PBEsol and the LDA: 12 values are off by a mean 0.2%, 0.3% and 1.2%, or with signs −0.2%, −0.3% and −1.2% (mark 0.5%). That passes.", "Undoped oxides' optical permittivity, which for the first method is PBEsol's on its structure, in r²SCAN+rVV10, PBEsol and the LDA: 7 values are off by a mean 15%, 16% and 15%, or with signs 15%, 16% and 15% (mark 10%). That misses.", "Undoped oxides' gaps, mostly optical ones, in HSE06, the dielectric-dependent hybrid, r²SCAN+rVV10, PBEsol and the LDA: 18 values are off by a mean 8%, 6%, 29%, 42% and 40%, or with signs −2.6%, 3.0%, −29%, −42% and −40% (mark 10%); 11 changes are off by 38%, 20%, 38%, 48% and 43% of their mean size (mark 50%); the sign is right in 10, 11, 10, 9 and 10 of 11 (mark 80%). That passes.", "A ferroelectric cell's permittivity is that of one frozen domain. So a dopant or strain that makes it more polar can lower it here, and yet raise it at room temperature, by bringing the Curie point nearer. No such permittivity has a check against measurements.", "A finer k-mesh moved a soft mode's force constant by up to 0.1 eV/Å² in rutile, anatase and SrTiO₃, which is about 3% of a permittivity of 100, and 30% of one of 1,000. Equivalent axes can differ by as much. Four cases were repeated whole on finer meshes, which moved their gaps by under 1%.", "In the first 63 repeats in Quantum ESPRESSO, with other potentials, PBEsol's 1/ε differed by a median 3%. Soft crystals differed more: KTaO₃'s permittivity was about 330 here and 2,500 there, and BaO's 109 and 75.", "The learned potential slightly favours polar forms. Of the first 135 cells that were searched again from another seed, two ended lower, by 1 and 4 meV per formula unit. "], "doubts": ["Some of these results are doubtful; see the notes after them."], "static_permittivity_along_a_b_c": {"r²SCAN+rVV10": [49.1, 49.1], "PBEsol": [55.1, 55.1], "LDA": [49.9, 49.9]}, "optical_permittivity_along_a_b_c": {"PBEsol on the r²SCAN+rVV10 structure": [5.22, 5.22, 5.17], "PBEsol": [5.21, 5.21, 5.08], "LDA": [5.28, 5.28, 5.24]}, "normal to the film": {"static_permittivity's_numerical_range": {"r²SCAN+rVV10": [135, 176], "PBEsol": [85.1, 102], "LDA": [177, 240]}}, "its_share_of_the_ions'_permittivity": {"r²SCAN+rVV10": [0.25, 0.25, 0.57], "PBEsol": [0.26, 0.26, 0.24], "LDA": [0.25, 0.25, 0.66]}, "the_cell's_lowest_and_highest_optical_vibration_per_cm": {"PBEsol": [65, 963]}, "gap_eV": {"r²SCAN+rVV10": 3.41, "PBEsol": 2.83, "LDA": 2.82, "HSE06": 4.41, "dielectric-dependent hybrid": 4.66}, "dielectric-dependent_hybrid's_share_of_exact_exchange": 0.192, "space_group": {"r²SCAN+rVV10": "Pna2_1, with a polar distortion", "PBEsol": "Pna2_1, with a polar distortion", "LDA": "Pna2_1, with a polar distortion"}, "a_b_c_A": {"r²SCAN+rVV10": [3.751, 3.751, 3.935], "PBEsol": [3.774, 3.774, 3.966], "LDA": [3.731, 3.731, 3.917]}, "angles_deg": {"r²SCAN+rVV10": [90.0, 90.0, 90.0], "PBEsol": [90.0, 90.0, 90.0], "LDA": [90.0, 90.0, 90.0]}, "volume_per_formula_unit_A3": {"r²SCAN+rVV10": 55.38, "PBEsol": 56.48, "LDA": 54.52}, "mean_polar_shift_of_Ta_along_a_b_c_A": {"r²SCAN+rVV10": [0.0, 0.0, 0.068], "PBEsol": [0.0, 0.0, 0.083], "LDA": [0.0, 0.0, 0.056]}, "mean_angle_at_the_anions_that_join_octahedra_deg": {"PBEsol": 154.3, "LDA": 151.7}, "as_a_film": {"normal_along_a_b_c": [0.0, 0.0, 1.0], "mean_stress_in_the_plane_GPa": {"r²SCAN+rVV10": -10.9, "PBEsol": -9.2, "LDA": -10.3}, "energy_over_the_stress-free_cell_meV_per_formula_unit": {"r²SCAN+rVV10": 114.8, "PBEsol": 99.6, "LDA": 107.2}}, "what_explains_them_in_r²SCAN+rVV10": {"by_element": {"Na": {"mean_bond_A": 2.426, "shortest_bond_A": 2.27, "coordination": 6.9, "largest_shift_A": 0.17, "mean_PBEsol_born_charge_along_a_b_c_e": [1.05, 1.05, 1.07]}, "Ta": {"mean_bond_A": 1.962, "shortest_bond_A": 1.939, "coordination": 5.9, "largest_shift_A": 0.07, "mean_PBEsol_born_charge_along_a_b_c_e": [8.13, 8.13, 7.86]}, "O": {"largest_shift_A": 0.55, "mean_PBEsol_born_charge_along_a_b_c_e": [-3.06, -3.06, -2.98]}}, "framework's_bonds": {"ideal": 24, "lost": 0, "new": 0}, "valence_edge": {"over_the_mean_potential_at_the_oxygen_cores_eV": 121.99, "elements'_shares": {"O": 0.98}}, "conduction_edge": {"over_the_mean_potential_at_the_oxygen_cores_eV": 125.41, "elements'_shares": {"Ta": 0.93, "O": 0.07}}}, "changes": {"from": "perovskite NaTaO₃, as a (001) film at 0% biaxial strain", "1000 over the static permittivity normal to the film": {"r²SCAN+rVV10": -1.9, "PBEsol": 5.0, "LDA": -4.4, "methods_agree_on_the_sign": "no"}, "1000 over the mean static permittivity": {"r²SCAN+rVV10": 3.6, "PBEsol": 8.7, "LDA": 0.8, "methods_agree_on_the_sign": "yes"}, "the gap, in eV": {"r²SCAN+rVV10": 0.11, "PBEsol": 0.15, "LDA": 0.01, "HSE06": 0.12, "dielectric-dependent hybrid": 0.14, "methods_agree_on_the_sign": "too close to tell"}}, "r²SCAN+rVV10_structure": {"cell_A": [[3.751, 3.751, 0.0], [3.751, -3.751, 0.0], [0.0, 0.0, -7.871]], "fractional_positions": {"Na": "0.9700 0.9994 0.4970; 0.0300 0.0006 0.9970; 0.4700 0.5006 0.4970; 0.5300 0.4994 0.9970", "Ta": "0.9985 0.5018 0.7443; 0.0015 0.4982 0.2443; 0.4985 0.9982 0.7443; 0.5015 0.0018 0.2443", "O": "0.0179 0.5632 0.5017; 0.9821 0.4368 0.0017; 0.1841 0.1861 0.7207; 0.5179 0.9368 0.5017; 0.1921 0.1893 0.2863; 0.4821 0.0632 0.0017; 0.3079 0.6893 0.7863; 0.3159 0.6861 0.2207; 0.6841 0.3139 0.7207; 0.8079 0.8107 0.7863; 0.6921 0.3107 0.2863; 0.8159 0.8139 0.2207"}}, "notes_on_the_results": {"doubts": ["In r²SCAN+rVV10, PBEsol and the LDA a field of 1 MV/cm seems to switch the cell to another polarisation or form, which may even lie slightly lower, so the permittivity between the fields includes that jump, and may not be reversible.", "In r²SCAN+rVV10, PBEsol and the LDA the cell is polar, so its permittivity may be a frozen ferroelectric's, and far from that at room temperature."]}, "run_times": ["a search with the learned potential PET-MAD, 2 runs (20 atoms): 101 to 119 s each on 16 vCPUs (AMD EPYC).", "PBEsol relaxation in VASP, 7 runs (20 atoms): 74 to 285 s each on 16 vCPUs (AMD EPYC, Intel Xeon).", "PBEsol forces on displaced atoms in VASP, 4 runs (20 atoms): 404 to 913 s each on 16 vCPUs (AMD EPYC, Intel Xeon).", "r²SCAN+rVV10 relaxation in VASP, 2 runs (20 atoms): 694 to 1,005 s each on 16 vCPUs (AMD EPYC).", "PBEsol permittivity and Born charges by perturbation theory in VASP, 3 runs (20 atoms): 401 to 1,377 s each on 16 vCPUs (AMD EPYC, Intel Xeon).", "r²SCAN+rVV10 forces on displaced atoms in VASP, 8 runs (20 atoms): 415 to 856 s each on 16 vCPUs (AMD EPYC).", "r²SCAN+rVV10 forces on a crystal that slides across the grid in VASP, 5 runs (20 atoms): 194 to 690 s each on 16 vCPUs (AMD EPYC, Intel Xeon).", "r²SCAN+rVV10 relaxation under constant forces in VASP, 3 runs (20 atoms): 621 to 1,291 s each on 16 vCPUs (AMD EPYC).", "r²SCAN+rVV10 levels on a fine mesh in VASP (20 atoms): 241 s on 16 vCPUs (AMD EPYC).", "PBEsol relaxation under constant forces in VASP, 2 runs (20 atoms): 228 to 314 s each on 16 vCPUs (AMD EPYC, Intel Xeon).", "PBEsol levels on a fine mesh in VASP, 3 runs (20 atoms): 120 to 180 s each on 16 vCPUs (AMD EPYC).", "LDA relaxation in VASP, 2 runs (20 atoms): 160 to 309 s each on 16 vCPUs (AMD EPYC).", "LDA forces on displaced atoms in VASP, 3 runs (20 atoms): 172 to 630 s each on 16 vCPUs (AMD EPYC).", "LDA permittivity and Born charges by perturbation theory in VASP (20 atoms): 413 s on 16 vCPUs (AMD EPYC).", "LDA relaxation under constant forces in VASP, 2 runs (20 atoms): 272 to 382 s each on 16 vCPUs (AMD EPYC).", "LDA levels on a fine mesh in VASP (20 atoms): 144 s on 16 vCPUs (AMD EPYC).", "HSE06 single point in VASP, 2 runs (20 atoms): 523 to 578 s each on 32 vCPUs (AMD EPYC).", "dielectric-dependent hybrid single point in VASP (20 atoms): 184 s on 32 vCPUs (Intel Xeon)."]}